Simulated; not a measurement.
{"formula": "Au5InGe", "space_group": "P4/mmm", "property": "orbital make-up of the electronic states", "method": {"name": "r²SCAN, with Löwdin's projections of the states", "program": "our DFT code", "known_error": "In our tests on 61 crystals, our DFT code and VASP agreed within 0.05 eV on a centre and 1 point on a share nine times in ten, but another choice of orbitals often changes a share by 10 to 60% of itself, and typically moves a centre by 0.1 eV, or by 0.3 for an early metal's d and 0.7 for a metal's p."}, "notes": ["Our DFT code projects the states on free atoms' orbitals, made orthogonal by Löwdin's method, and our own script averages over energy, so counts and shares are approximate.", "A shell's centre is the mean energy of the middle 80% of its filled states, over all its element's atoms, and its marks are the means around their 10% and 90% points. Its count includes its share of the bonds, so a formally empty shell has one too.", "Energies are from the Fermi level, and states are counted down to −12 eV, or −17 for In 5s, In 5p, Ge 4s and Ge 4p. A shell may have gaps between its marks, so its centre is a mean and needn't be a level. Weight in a distant band can pull a mark far out, and the centre too.", "Densities of states are of both spins, and are converged to about 5%, except beside narrow peaks and in dips. Those at the Fermi level are averaged over about 0.1 eV, so beside a steep edge they take in its tail.", "The rest of the states lies in shells that aren't named, such as most elements' outer s, or in no orbital, as between the atoms. Most metals' empty p shells aren't projected on, so their neighbours' counts and shares take in part of that weight.", "These states are calculated without spin–orbit coupling, which would split Au 5d and In 5p."], "structure": {"cell": {"a": 4.368, "c": 6.903}, "sites": [["Au", "1a", 0, 0, 0], ["Au", "4i", 0, 0.5, 0.2827], ["In", "1c", 0.5, 0.5, 0], ["Ge", "1b", 0, 0, 0.5]], "relaxed_in": "r²SCAN", "starting_structure": "a calculated one from the Alexandria database"}, "values": {"filled_shells": {"Au 5d": {"electrons_per_atom": 9.7, "centre_eV": -4.77, "lower_mark_eV": -6.4, "upper_mark_eV": -3.1}, "In 5s": {"electrons_per_atom": 1.4, "centre_eV": -6.21, "lower_mark_eV": -8.9, "upper_mark_eV": -1.0}, "In 5p": {"electrons_per_atom": 2.4, "centre_eV": -4.09, "lower_mark_eV": -7.5, "upper_mark_eV": -0.5}, "Ge 4s": {"electrons_per_atom": 1.6, "centre_eV": -9.11, "lower_mark_eV": -11.3, "upper_mark_eV": -1.5}, "Ge 4p": {"electrons_per_atom": 3.1, "centre_eV": -4.48, "lower_mark_eV": -7.4, "upper_mark_eV": -0.9}}, "states_at_the_fermi_level_per_eV_per_atom": 0.31, "mean_states_per_eV_per_atom_in_ranges_from_the_fermi_level": {"−1.5 to 0 eV": 0.33, "−0.3 to 0 eV": 0.32, "0 to 0.3 eV": 0.32, "0 to 1.5 eV": 0.3}, "shares_at_the_fermi_level_percent": {"Au 5d": 24, "In 5p": 19, "Ge 4p": 17, "In 5s": 8, "Ge 4s": 6, "the rest": 26}, "states_at_the_fermi_level_per_eV_per_atom_of_its_element": {"Au 5d": 0.1, "In 5s": 0.18, "In 5p": 0.43, "Ge 4s": 0.13, "Ge 4p": 0.37}}, "ground_state": {"method": "r²SCAN", "program": "our DFT code", "energy_above_hull_meV_per_atom": 63, "magnetic_order": "none"}, "notes_on_the_results": {"notes": ["Within 1.5 eV of the Fermi level the density of states, per eV and atom and averaged over about 0.1 eV, is highest (0.37) at −0.95 eV. Within 1.5 eV of the Fermi level it is lowest (0.28) at +1.45 eV."]}, "run_times": {"this_property": ["Our DFT code, r²SCAN single point with density of states (7 atoms, 320 k-points, 2,250-point k-mesh for the density of states): 38 s on 4 vCPUs (AMD EPYC)."]}}